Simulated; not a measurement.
{"formula": "Ir2MnGa", "space_group": "Fm-3m", "property": "plasma frequency and Fermi velocity", "method": {"name": "r²SCAN", "program": "The DFT code and BoltzTraP2 26.3.1", "known_error": "In our tests on 28 metals, its plasma frequencies missed the measured ones by 13% in the median and were mostly too high, most of all in the magnets Fe and FeSn, at 1.7 and 2.6 times the measured."}, "notes": ["BoltzTraP2 interpolated the bands from 213 irreducible k-points. The sums over the Fermi surface are at 300 K, without spin–orbit coupling, averaged over magnetic domains. The plasma frequency is Drude's, unscreened. All electrons are taken to have one mean free path λ, which isn't calculated. Correlations that make electrons heavier are left out.", "These are the figures of the magnetic order that is given, and can change much with that order.", "The remaining notes are on the crystal's structure and ground state.", "r²SCAN can give a metal moments that are too large, or that the real one lacks, and can choose the wrong order."], "caution": "The crystal's structure or ground state is in some doubt; see the notes after the results.", "structure": {"cell": {"a": 6.053}, "sites": [["Ir", "8c", 0.25, 0.25, 0.25], ["Mn", "4a", 0, 0, 0], ["Ga", "4b", 0.5, 0.5, 0.5]], "relaxed_in": "r²SCAN", "starting_structure": "a calculated one from the Materials Cloud three-dimensional crystals database, as copied in the data set Massive Atomic Diversity"}, "values": {"plasma_frequency_eV": 4.51, "rms_fermi_velocity_1e5_m_per_s": 5.0, "resistivity_times_mean_free_path_1e-16_ohm_m2": 12.8}, "ground_state": {"method": "r²SCAN", "program": "dft", "energy_above_hull_meV_per_atom": 0, "magnetic_order": "antiferromagnetic"}, "notes_on_the_results": {"notes": ["The remaining notes are on the crystal's structure and ground state.", "In its magnetic order, a distortion shifts atoms by up to 0.01 Å, which is averaged out in the structure that is given."]}, "run_times": {"this_property": ["r²SCAN single point with band energies, 3 runs (8 atoms, 864 k-points, spin-polarised): from 15 s (bands at 213 k-points) to 18 s (bands at 320 k-points) on 16 vCPUs (AMD EPYC), summing to 50 s.", "BoltzTraP2, band interpolation and Boltzmann transport, 2 runs (8 atoms, 8 bands): 6 s (98 irreducible k-points) and 6 s (213 irreducible k-points) on 4 vCPUs (Intel Xeon).", "Together these used 14 vCPU-minutes."]}}